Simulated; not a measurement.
{"formula": "Ca2PdCuSb2", "space_group": "P-6m2", "property": "electric field gradients and quadrupole couplings", "method": {"name": "r²SCAN", "program": "our DFT code", "known_error": "In our tests on 74 crystals, 83 quadrupole couplings of various elements lay typically 10% from the measured ones, and within 25% four times in five, though small ones can be far off."}, "notes": ["The gradients are for atoms at rest. Vzz is the tensor's principal value of largest size. A coupling is the size of eQVzz/h, for the isotope's tabulated quadrupole moment Q (Stone, IAEA, INDC(NDS)-0833, 2021). A site's number counts its element's sites in the structure's order.", "Spin–orbit coupling is left out, which can move the gradients at and beside Sb. In our tests it moved some heavy elements' by next to nothing, and Bi's in Bi₂Se₃ by over half.", "The gradient at Pd is what is left of large parts that cancel. In our repeats of gradients over 0.3 × 10²¹ V/m² that passed our other checks, our DFT code's and VASP's sizes differed by over a quarter at 3 of 36 sites of Pd and 12 of 55 of Pt."], "caution": "Some of these results are doubtful; see the notes after them.", "structure": {"cell": {"a": 4.446, "c": 8.506}, "sites": [["Ca", "2g", 0, 0, 0.2489], ["Pd", "1c", "1/3", "2/3", 0], ["Cu", "1f", "2/3", "1/3", 0.5], ["Sb", "1d", "1/3", "2/3", 0.5], ["Sb", "1e", "2/3", "1/3", 0]], "relaxed_in": "r²SCAN", "starting_structure": "a calculated one from the Open Quantum Materials Database"}, "values": {"sites": {"Ca": {"Vzz_1e21_V_per_m2": -0.26, "asymmetry": 0.0, "isotope": "43Ca", "quadrupole_coupling_size_MHz": 0.256, "highest_NQR_line_MHz": 0.055}, "Pd": {"Vzz_1e21_V_per_m2": 3.76, "asymmetry": 0.0, "isotope": "105Pd", "quadrupole_coupling_size_MHz": 59.9, "highest_NQR_line_MHz": 18.0}, "Cu": {"Vzz_1e21_V_per_m2": 4.75, "asymmetry": 0.0, "Vzz_axis": "along c", "isotope": "63Cu", "quadrupole_coupling_size_MHz": 25.3, "highest_NQR_line_MHz": 12.6}, "Sb1": {"Vzz_1e21_V_per_m2": -11.7, "asymmetry": 0.0, "isotope": "121Sb", "quadrupole_coupling_size_MHz": 154, "highest_NQR_line_MHz": 46.2}, "Sb2": {"Vzz_1e21_V_per_m2": -10.3, "asymmetry": 0.0, "isotope": "121Sb", "quadrupole_coupling_size_MHz": 135, "highest_NQR_line_MHz": 40.6}}}, "ground_state": {"method": "r²SCAN", "program": "our DFT code", "energy_above_hull_meV_per_atom": 29, "magnetic_order": "none"}, "notes_on_the_results": {"notes": ["By Löwdin's projections, Cu's d orbitals hold 9.80 electrons, and dxy + dx²−y² − (dxz + dyz)/2 − dz² is −0.06, with z along the axis of Vzz. These counts move charge from anions to cations, so they compare only between sites with like neighbours, and to about 0.03 electron. A positive imbalance makes Vzz more positive, but uneven p orbitals, which aren't counted, often outweigh it.", "At Ca, Pd, Sb1 and Sb2, a coarser mesh of k-points may change the gradient by up to a quarter, or by 0.04 × 10²¹ V/m² where it is small."]}, "run_times": {"this_property": ["Our DFT code, r²SCAN single point with electric field gradients, 2 runs (6 atoms): 30 s (1,568 k-points) and 51 s (3,240 k-points) on 4 vCPUs (AMD EPYC).", "Our DFT code, r²SCAN single point (6 atoms, 726 k-points): 20 s on 4 vCPUs (AMD EPYC).", "Together these used 6.7 vCPU-minutes."]}}